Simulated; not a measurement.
{"material": "amorphous Zn₀.₉Y₀.₁O₁.₀₅ on InAlAs₂", "family": "amorphous insulators on silicon, germanium and other cubic channels", "design": {"channel": "InAlAs2", "host": "Zn", "guest": "Y", "share": 0.1, "nitrogen": 0}, "what": "one periodic stack of amorphous Zn₀.₉Y₀.₁O₁.₀₅ and InAlAs₂(001), with two interfaces", "formula": "Al24In24Y10Zn85As40O112", "method": "A stack is periodic, with two abrupt interfaces on InAlAs₂(001), and has no native oxide, interlayer, hydrogen or fixed charge. Both of the channel's faces end in Al and In. The insulator has just enough extra anions to take the electrons of the faces' cut bonds. The channel is an unstrained, ordered cell of eight atoms, and not a random alloy. The insulator was melted and quenched between the faces by the learned potential PET-MAD, with every mass set to 25 u, under restraints that keep the channel whole, its back bonds free of anions, the anions apart and the film unpolarised. Then r²SCAN relaxed it for up to about eight steps at one k-point, with the channel's inner planes held, and lined up the two sides by the potentials at their atoms. The insulator's edges are medians over 6 cells of the glass alone, which PET-MAD quenched and r²SCAN relaxed. They are from PBE0 with 1/ε∞ of exact exchange, in one snapshot of PET-MAD's zero-point and 300 K vibrations. The channel's edges are HSE06's at r²SCAN's lattice, with the valence edge raised as spin–orbit coupling raises r²SCAN's. The code is our DFT code, but for the channel's lattice and spin–orbit shift and the glass's ε∞, which are VASP's.", "check_against_measurements": {"summary": "This method failed its check, against internal photoemission from one group on 12 channels and photoemission from seven groups on silicon. Between channels, a change in the insulator's conduction edge over the channel's valence edge was 0.68 eV off (root mean square), where 0.5 was allowed and predicting no change gives 0.70. A change of insulator was 0.69 eV off for electrons, against 0.64, and 0.87 for holes, against 0.92. Without silica, both were about twice as far off as predicting no change. Against internal photoemission, the conduction edges of insulators other than silica lay 0.5 eV too low on silicon, on average, and 0.5 eV too high on germanium. Barriers for holes were 0.7 eV too high on average, and Al₂O₃'s and HfO₂'s on silicon 0.9 to 2.3 eV too high. Nine of the alloy channels weren't compared, SiGe among them. The channel's gap, which the barrier for electrons subtracts, is unchecked, as are the density, the permittivity and the bonds.", "properties": {}}, "caveats": ["The potential feels no long-range field, and it sets where the ions near the interface end up, and so the interface's dipole. Melting eight pairs again in r²SCAN moved their mean barriers by up to 0.7 eV, and the standard errors leave that out.", "A stack has a gap if r²SCAN gives it over 0.3 eV at its one k-point. The others are averaged in, and the mean is unsound if they are the majority.", "By our own rule, a cell is partly crystallised if its cations' strongest Bragg peak is over half a perfect crystal's. Glassy ones have 0.15 to 0.4 of it, and some lie between.", "The hybrid's gaps of these glasses can miss those of real films by about 2 eV either way. Silica's is 9.9 eV against a measured 8.9 (Afanas'ev and Stesmans, 2000)."], "this_stack": {"electron_barrier_ev": -0.191, "hole_barrier_ev": 2.043, "r2scan_gap_at_one_k_point_ev": 1.231}, "mean_of_all_stacks": {"electron_barrier_ev": -0.605, "hole_barrier_ev": 2.457, "percent_with_a_gap": 90.0}, "partly_crystallised": false, "strongest_bragg_peak_of_the_cations": 0.136, "mean_atom_of_the_channel_faces": {"bonds_to_insulator_anions": 2.125, "bonds_to_insulator_cations": 0.375, "bonds_along_the_face": 0.0, "share_with_under_four_bonds": 0.0}, "largest_force_left_ev_angstrom": 0.089, "quench_ps": 15.6, "structure_from_learned_potential": {"lattice_angstrom": [[11.771, 0.0, 0.0], [0.0, 11.771, 0.0], [0.0, 0.0, 36.937]], "sites_fractional": [["Al", 0.0455, 0.0246, 0.4003], ["In", 0.2393, 0.2545, 0.393], ["Al", 0.0293, 0.4735, 0.4046], ["In", 0.2641, 0.7754, 0.4008], ["Al", 0.4844, 0.9778, 0.3971], ["In", 0.7764, 0.2684, 0.4052], ["Al", 0.5298, 0.5229, 0.4052], ["In", 0.7347, 0.7351, 0.3923], ["As", 0.1164, 0.3803, 0.3521], ["As", 0.3916, 0.1269, 0.3593], ["As", 0.117, 0.8754, 0.3581], ["As", 0.3926, 0.6297, 0.3638], ["As", 0.6156, 0.3719, 0.3635], ["As", 0.8967, 0.1304, 0.3622], ["As", 0.613, 0.8769, 0.356], ["As", 0.8941, 0.6201, 0.3598], ["Al", 0.9982, 0.2495, 0.3175], ["In", 0.2533, 0.003, 0.319], ["Al", 0.9977, 0.7491, 0.3193], ["In", 0.2606, 0.5107, 0.3189], ["Al", 0.5047, 0.2524, 0.3199], ["In", 0.7578, 0.008, 0.3199], ["Al", 0.4983, 0.7489, 0.3184], ["In", 0.7496, 0.5004, 0.3207], ["As", 0.1142, 0.125, 0.2788], ["As", 0.3858, 0.375, 0.2788], ["As", 0.1142, 0.625, 0.2788], ["As", 0.3858, 0.875, 0.2788], ["As", 0.6142, 0.125, 0.2788], ["As", 0.8858, 0.375, 0.2788], ["As", 0.6142, 0.625, 0.2788], ["As", 0.8858, 0.875, 0.2788], ["Al", 0.0, 0.0, 0.239], ["In", 0.25, 0.25, 0.239], ["Al", 0.0, 0.5, 0.239], ["In", 0.25, 0.75, 0.239], ["Al", 0.5, 0.0, 0.239], ["In", 0.75, 0.25, 0.239], ["Al", 0.5, 0.5, 0.239], ["In", 0.75, 0.75, 0.239], ["As", 0.1142, 0.375, 0.1992], ["As", 0.3858, 0.125, 0.1992], ["As", 0.1142, 0.875, 0.1992], ["As", 0.3858, 0.625, 0.1992], ["As", 0.6142, 0.375, 0.1992], ["As", 0.8858, 0.125, 0.1992], ["As", 0.6142, 0.875, 0.1992], ["As", 0.8858, 0.625, 0.1992], ["Al", 0.0, 0.25, 0.1593], ["In", 0.25, 0.0, 0.1593], ["Al", 0.0, 0.75, 0.1593], ["In", 0.25, 0.5, 0.1593], ["Al", 0.5, 0.25, 0.1593], ["In", 0.75, 0.0, 0.1593], ["Al", 0.5, 0.75, 0.1593], ["In", 0.75, 0.5, 0.1593], ["As", 0.1142, 0.125, 0.1195], ["As", 0.3858, 0.375, 0.1195], ["As", 0.1142, 0.625, 0.1195], ["As", 0.3858, 0.875, 0.1195], ["As", 0.6142, 0.125, 0.1195], ["As", 0.8858, 0.375, 0.1195], ["As", 0.6142, 0.625, 0.1195], ["As", 0.8858, 0.875, 0.1195], ["Al", 0.994, 0.0054, 0.0811], ["In", 0.249, 0.2515, 0.0791], ["Al", 0.0014, 0.4985, 0.0789], ["In", 0.2522, 0.7479, 0.0793], ["Al", 0.5057, 0.9955, 0.0793], ["In", 0.7527, 0.2454, 0.0778], ["Al", 0.4992, 0.5019, 0.0802], ["In", 0.7536, 0.7464, 0.0774], ["As", 0.107, 0.3705, 0.0381], ["As", 0.3902, 0.1215, 0.0416], ["As", 0.1081, 0.8794, 0.045], ["As", 0.3885, 0.6248, 0.0384], ["As", 0.6068, 0.3709, 0.0411], ["As", 0.8914, 0.1221, 0.0354], ["As", 0.6175, 0.874, 0.0367], ["As", 0.8972, 0.6218, 0.036], ["Al", 0.0259, 0.2268, 0.9932], ["In", 0.2286, 0.0177, 0.0074], ["Al", 0.0009, 0.7753, 0.9996], ["In", 0.2623, 0.4799, 0.0027], ["Al", 0.4721, 0.2634, 0.001], ["In", 0.7804, 0.9684, 0.9974], ["Al", 0.5252, 0.7277, 0.9971], ["In", 0.7398, 0.5015, 0.0036], ["Zn", 0.6716, 0.1668, 0.7107], ["O", 0.7165, 0.8484, 0.6102], ["O", 0.3745, 0.1901, 0.7723], ["O", 0.2954, 0.9167, 0.9688], ["Zn", 0.0542, 0.7601, 0.6683], ["O", 0.48, 0.7662, 0.9536], ["Zn", 0.8189, 0.3194, 0.9355], ["Zn", 0.5764, 0.1293, 0.5794], ["O", 0.5495, 0.2324, 0.9617], ["O", 0.167, 0.3444, 0.5616], ["O", 0.1494, 0.1553, 0.9797], ["Zn", 0.1964, 0.503, 0.5454], ["Zn", 0.0948, 0.7016, 0.5931], ["O", 0.5528, 0.7046, 0.5736], ["Y", 0.4198, 0.9035, 0.4806], ["Zn", 0.2021, 0.1013, 0.6706], ["Zn", 0.9895, 0.8513, 0.9287], ["Zn", 0.9479, 0.0688, 0.4736], ["O", 0.5867, 0.6119, 0.7373], ["O", 0.6597, 0.7864, 0.802], ["O", 0.3223, 0.807, 0.5198], ["O", 0.2681, 0.9516, 0.7529], ["O", 0.4278, 0.4148, 0.7684], ["Zn", 0.778, 0.5013, 0.444], ["O", 0.9954, 0.716, 0.8998], ["Zn", 0.712, 0.2285, 0.6366], ["O", 0.4829, 0.5636, 0.825], ["Zn", 0.2045, 0.1473, 0.4665], ["O", 0.159, 0.1976, 0.6291], ["Zn", 0.6215, 0.5966, 0.9357], ["O", 0.0081, 0.8499, 0.5816], ["O", 0.041, 0.603, 0.4277], ["Zn", 0.5599, 0.7402, 0.7031], ["Zn", 0.2988, 0.4344, 0.4572], ["O", 0.6056, 0.0898, 0.6316], ["Zn", 0.8266, 0.6583, 0.6692], ["O", 0.4968, 0.0228, 0.9067], ["O", 0.7879, 0.7673, 0.5303], ["O", 0.7912, 0.539, 0.768], ["Zn", 0.8108, 0.4895, 0.819], ["O", 0.3486, 0.0514, 0.8309], ["O", 0.2168, 0.0557, 0.5567], ["Zn", 0.339, 0.9055, 0.8501], ["O", 0.0356, 0.2262, 0.8767], ["O", 0.4995, 0.4468, 0.6951], ["Zn", 0.7476, 0.0085, 0.6198], ["O", 0.2054, 0.3637, 0.9181], ["Zn", 0.9994, 0.324, 0.4603], ["Zn", 0.6797, 0.2521, 0.8595], ["Zn", 0.7122, 0.2259, 0.4856], ["Y", 0.8991, 0.584, 0.5262], ["O", 0.7153, 0.9951, 0.9454], ["Zn", 0.2043, 0.7188, 0.4981], ["Zn", 0.3384, 0.9562, 0.561], ["O", 0.9586, 0.4923, 0.9197], ["O", 0.135, 0.4025, 0.4351], ["O", 0.3133, 0.6302, 0.8893], ["O", 0.146, 0.1206, 0.4161], ["O", 0.9398, 0.9932, 0.5201], ["Zn", 0.808, 0.9062, 0.7022], ["Zn", 0.4027, 0.1408, 0.8756], ["O", 0.3529, 0.7796, 0.817], ["O", 0.2781, 0.8645, 0.8944], ["Zn", 0.5421, 0.4165, 0.8072], ["Zn", 0.4344, 0.1422, 0.5231], ["O", 0.5586, 0.0396, 0.4339], ["Zn", 0.894, 0.5173, 0.6049], ["O", 0.4181, 0.2019, 0.5719], ["O", 0.0819, 0.5126, 0.7532], ["O", 0.1826, 0.7819, 0.4498], ["O", 0.2146, 0.4604, 0.6399], ["Zn", 0.9859, 0.6813, 0.8494], ["O", 0.0405, 0.5559, 0.5702], ["Zn", 0.3294, 0.8497, 0.6442], ["O", 0.4924, 0.4996, 0.9169], ["O", 0.4139, 0.2616, 0.6507], ["O", 0.0763, 0.0598, 0.7026], ["O", 0.9892, 0.1639, 0.568], ["O", 0.2489, 0.2442, 0.7053], ["Zn", 0.554, 0.39, 0.4807], ["O", 0.5108, 0.1132, 0.7079], ["Zn", 0.2564, 0.3154, 0.6571], ["Zn", 0.2815, 0.3073, 0.7919], ["O", 0.6263, 0.6261, 0.9876], ["Zn", 0.9209, 0.1236, 0.6914], ["Zn", 0.1054, 0.2263, 0.7314], ["O", 0.9548, 0.4091, 0.818], ["Zn", 0.1578, 0.6465, 0.7421], ["O", 0.1318, 0.1948, 0.7841], ["Zn", 0.0999, 0.4196, 0.6055], ["Zn", 0.2426, 0.6894, 0.8479], ["Zn", 0.3426, 0.9887, 0.9259], ["Zn", 0.7131, 0.6843, 0.7641], ["Zn", 0.711, 0.2228, 0.7869], ["Zn", 0.4855, 0.1262, 0.8057], ["O", 0.331, 0.2778, 0.4423], ["Zn", 0.0634, 0.0115, 0.5592], ["O", 0.8369, 0.6252, 0.4706], ["O", 0.7255, 0.3144, 0.6794], ["O", 0.7059, 0.8099, 0.727], ["O", 0.5693, 0.506, 0.5164], ["O", 0.5438, 0.2289, 0.4916], ["O", 0.9852, 0.0015, 0.9105], ["Y", 0.9851, 0.2351, 0.8227], ["O", 0.5189, 0.2217, 0.8489], ["Zn", 0.595, 0.5459, 0.5667], ["Zn", 0.4035, 0.9902, 0.7193], ["O", 0.0941, 0.7466, 0.9641], ["Zn", 0.4746, 0.607, 0.8764], ["Zn", 0.5236, 0.6203, 0.4833], ["O", 0.7981, 0.1305, 0.4511], ["Zn", 0.0447, 0.353, 0.9107], ["Zn", 0.5851, 0.7468, 0.6257], ["O", 0.4483, 0.7241, 0.6595], ["O", 0.7897, 0.0583, 0.7142], ["Zn", 0.2573, 0.2469, 0.949], ["Zn", 0.033, 0.2843, 0.5331], ["O", 0.2676, 0.6252, 0.574], ["O", 0.4793, 0.8541, 0.7369], ["O", 0.9583, 0.2769, 0.9554], ["Zn", 0.5602, 0.3742, 0.9389], ["Zn", 0.8547, 0.6103, 0.9046], ["Zn", 0.4378, 0.5476, 0.7331], ["Y", 0.6047, 0.8599, 0.9153], ["Zn", 0.4558, 0.1695, 0.45], ["O", 0.6484, 0.6008, 0.4201], ["Zn", 0.5133, 0.7305, 0.8172], ["Zn", 0.2428, 0.2004, 0.5807], ["O", 0.1118, 0.6586, 0.8207], ["O", 0.4872, 0.4924, 0.6077], ["O", 0.7419, 0.9261, 0.8712], ["O", 0.9871, 0.9566, 0.4372], ["O", 0.3927, 0.8862, 0.4195], ["Zn", 0.1068, 0.1044, 0.9029], ["Zn", 0.8943, 0.3678, 0.6755], ["O", 0.9892, 0.4327, 0.5029], ["Zn", 0.3895, 0.7311, 0.5619], ["O", 0.6958, 0.3605, 0.4512], ["O", 0.2713, 0.1295, 0.9096], ["Zn", 0.9911, 0.203, 0.6187], ["Zn", 0.6113, 0.1187, 0.9307], ["Zn", 0.8447, 0.1088, 0.5473], ["Zn", 0.6198, 0.9061, 0.7623], ["O", 0.6359, 0.2872, 0.748], ["Y", 0.9894, 0.7676, 0.4485], ["Zn", 0.8284, 0.0389, 0.9053], ["O", 0.7234, 0.7019, 0.9138], ["Y", 0.6373, 0.862, 0.552], ["O", 0.3177, 0.6393, 0.7545], ["Zn", 0.4763, 0.3247, 0.6064], ["O", 0.8129, 0.2567, 0.5248], ["Zn", 0.0689, 0.5997, 0.9372], ["O", 0.1883, 0.742, 0.6383], ["Zn", 0.7205, 0.7561, 0.8536], ["Zn", 0.0884, 0.4954, 0.8063], ["Zn", 0.5615, 0.5172, 0.6531], ["O", 0.9064, 0.395, 0.4214], ["O", 0.492, 0.9814, 0.5327], ["Zn", 0.3401, 0.5386, 0.7983], ["O", 0.773, 0.5096, 0.5679], ["O", 0.565, 0.775, 0.4894], ["O", 0.7762, 0.8405, 0.4388], ["O", 0.3964, 0.8602, 0.597], ["O", 0.6402, 0.2878, 0.5924], ["Zn", 0.0899, 0.5295, 0.4726], ["O", 0.6219, 0.0469, 0.7901], ["O", 0.6889, 0.373, 0.8232], ["O", 0.7106, 0.0374, 0.5652], ["O", 0.7155, 0.4382, 0.949], ["O", 0.2283, 0.5706, 0.9557], ["O", 0.3323, 0.9968, 0.6691], ["Zn", 0.7187, 0.0136, 0.8302], ["Zn", 0.932, 0.5194, 0.7417], ["O", 0.2384, 0.5434, 0.4952], ["Y", 0.6844, 0.4526, 0.7217], ["O", 0.8559, 0.1246, 0.6386], ["O", 0.8985, 0.8537, 0.977], ["Zn", 0.3027, 0.4862, 0.9142], ["Y", 0.4321, 0.2792, 0.7201], ["Zn", 0.4623, 0.1025, 0.6552], ["O", 0.4572, 0.5, 0.4473], ["O", 0.7428, 0.2006, 0.9048], ["O", 0.9641, 0.2725, 0.7109], ["Y", 0.3228, 0.599, 0.6289], ["O", 0.3581, 0.3392, 0.9825], ["O", 0.6657, 0.6394, 0.6591], ["O", 0.949, 0.3725, 0.6248], ["O", 0.1026, 0.7737, 0.7178], ["Zn", 0.9372, 0.8361, 0.5333], ["O", 0.8517, 0.518, 0.6963], ["Zn", 0.3458, 0.8036, 0.7645], ["Zn", 0.7451, 0.351, 0.5592], ["O", 0.0301, 0.7202, 0.5059], ["O", 0.5481, 0.7563, 0.8694], ["Zn", 0.1323, 0.9276, 0.7244], ["Zn", 0.8791, 0.8112, 0.6146], ["Y", 0.2859, 0.7515, 0.9413], ["Zn", 0.2537, 0.0775, 0.7865], ["O", 0.3439, 0.0792, 0.4814], ["O", 0.83, 0.63, 0.8478], ["O", 0.8065, 0.1593, 0.8228], ["Zn", 0.7202, 0.9926, 0.4383], ["O", 0.8975, 0.8201, 0.6701], ["O", 0.9361, 0.6557, 0.6276], ["Zn", 0.7268, 0.7466, 0.4801], ["O", 0.0571, 0.195, 0.4857], ["O", 0.2349, 0.4325, 0.818]]}, "structure_after_r2scan": {"lattice_angstrom": [[11.771, 0.0, 0.0], [0.0, 11.771, 0.0], [0.0, 0.0, 36.937]], "sites_fractional": [["Al", 0.0435, 0.0228, 0.3999], ["In", 0.239, 0.2504, 0.3924], ["Al", 0.027, 0.4737, 0.4043], ["In", 0.2635, 0.7744, 0.401], ["Al", 0.4854, 0.9741, 0.3975], ["In", 0.7753, 0.2673, 0.4054], ["Al", 0.5285, 0.5218, 0.4053], ["In", 0.7342, 0.7331, 0.3931], ["As", 0.1164, 0.3783, 0.3523], ["As", 0.393, 0.1241, 0.3595], ["As", 0.1164, 0.8735, 0.3581], ["As", 0.3917, 0.6289, 0.364], ["As", 0.6142, 0.3696, 0.3638], ["As", 0.8956, 0.1303, 0.3622], ["As", 0.6138, 0.8741, 0.3561], ["As", 0.8932, 0.6197, 0.3599], ["Al", 0.9981, 0.249, 0.3175], ["In", 0.2526, 0.0017, 0.3191], ["Al", 0.9974, 0.7484, 0.3191], ["In", 0.2598, 0.5094, 0.319], ["Al", 0.504, 0.2513, 0.3199], ["In", 0.7572, 0.0068, 0.32], ["Al", 0.4975, 0.7477, 0.3184], ["In", 0.7485, 0.4988, 0.3209], ["As", 0.1142, 0.125, 0.2788], ["As", 0.3858, 0.375, 0.2788], ["As", 0.1142, 0.625, 0.2788], ["As", 0.3858, 0.875, 0.2788], ["As", 0.6142, 0.125, 0.2788], ["As", 0.8858, 0.375, 0.2788], ["As", 0.6142, 0.625, 0.2788], ["As", 0.8858, 0.875, 0.2788], ["Al", 0.0, 0.0, 0.239], ["In", 0.25, 0.25, 0.239], ["Al", 0.0, 0.5, 0.239], ["In", 0.25, 0.75, 0.239], ["Al", 0.5, 0.0, 0.239], ["In", 0.75, 0.25, 0.239], ["Al", 0.5, 0.5, 0.239], ["In", 0.75, 0.75, 0.239], ["As", 0.1142, 0.375, 0.1992], ["As", 0.3858, 0.125, 0.1992], ["As", 0.1142, 0.875, 0.1992], ["As", 0.3858, 0.625, 0.1992], ["As", 0.6142, 0.375, 0.1992], ["As", 0.8858, 0.125, 0.1992], ["As", 0.6142, 0.875, 0.1992], ["As", 0.8858, 0.625, 0.1992], ["Al", 0.0, 0.25, 0.1593], ["In", 0.25, 0.0, 0.1593], ["Al", 0.0, 0.75, 0.1593], ["In", 0.25, 0.5, 0.1593], ["Al", 0.5, 0.25, 0.1593], ["In", 0.75, 0.0, 0.1593], ["Al", 0.5, 0.75, 0.1593], ["In", 0.75, 0.5, 0.1593], ["As", 0.1142, 0.125, 0.1195], ["As", 0.3858, 0.375, 0.1195], ["As", 0.1142, 0.625, 0.1195], ["As", 0.3858, 0.875, 0.1195], ["As", 0.6142, 0.125, 0.1195], ["As", 0.8858, 0.375, 0.1195], ["As", 0.6142, 0.625, 0.1195], ["As", 0.8858, 0.875, 0.1195], ["Al", 0.9928, 0.0061, 0.0808], ["In", 0.2478, 0.2522, 0.0793], ["Al", 0.0004, 0.4991, 0.0786], ["In", 0.2512, 0.7491, 0.0797], ["Al", 0.5037, 0.997, 0.0793], ["In", 0.7513, 0.2466, 0.0781], ["Al", 0.4987, 0.5022, 0.0799], ["In", 0.7523, 0.7471, 0.0774], ["As", 0.1037, 0.3682, 0.038], ["As", 0.3866, 0.1217, 0.0412], ["As", 0.1064, 0.8786, 0.0449], ["As", 0.3854, 0.6255, 0.0386], ["As", 0.6048, 0.3697, 0.0409], ["As", 0.8869, 0.122, 0.0353], ["As", 0.6133, 0.8734, 0.037], ["As", 0.8952, 0.6226, 0.0356], ["Al", 0.0202, 0.226, 0.9931], ["In", 0.2243, 0.0183, 0.0069], ["Al", 0.9972, 0.7772, 0.9993], ["In", 0.2577, 0.481, 0.0032], ["Al", 0.4675, 0.2642, 0.0011], ["In", 0.7745, 0.9676, 0.9974], ["Al", 0.5214, 0.7275, 0.9976], ["In", 0.7371, 0.5015, 0.0033], ["Zn", 0.6656, 0.1606, 0.7107], ["O", 0.7178, 0.8407, 0.6108], ["O", 0.3642, 0.1832, 0.771], ["O", 0.2936, 0.9187, 0.9683], ["Zn", 0.0489, 0.7392, 0.6671], ["O", 0.477, 0.7638, 0.9536], ["Zn", 0.8091, 0.3157, 0.9359], ["Zn", 0.5746, 0.1215, 0.5787], ["O", 0.5432, 0.233, 0.9614], ["O", 0.1662, 0.3429, 0.5619], ["O", 0.1423, 0.1531, 0.9786], ["Zn", 0.1957, 0.5002, 0.545], ["Zn", 0.1015, 0.699, 0.5923], ["O", 0.5497, 0.7007, 0.574], ["Y", 0.422, 0.9025, 0.4806], ["Zn", 0.1969, 0.0984, 0.6703], ["Zn", 0.9856, 0.8531, 0.9286], ["Zn", 0.9483, 0.0668, 0.4736], ["O", 0.5811, 0.6101, 0.7346], ["O", 0.651, 0.7805, 0.8017], ["O", 0.3233, 0.8041, 0.5191], ["O", 0.2537, 0.9449, 0.7523], ["O", 0.421, 0.4073, 0.769], ["Zn", 0.7774, 0.4993, 0.4435], ["O", 0.9861, 0.7176, 0.8995], ["Zn", 0.7074, 0.2232, 0.6363], ["O", 0.4739, 0.5558, 0.8264], ["Zn", 0.2045, 0.1455, 0.466], ["O", 0.1547, 0.1953, 0.6291], ["Zn", 0.6101, 0.6002, 0.9365], ["O", 0.0074, 0.8442, 0.5824], ["O", 0.0397, 0.6026, 0.4276], ["Zn", 0.5409, 0.7452, 0.7051], ["Zn", 0.2965, 0.4327, 0.4564], ["O", 0.6017, 0.0839, 0.6313], ["Zn", 0.8215, 0.6504, 0.6698], ["O", 0.4896, 0.0258, 0.9047], ["O", 0.7876, 0.7624, 0.5308], ["O", 0.7834, 0.5383, 0.768], ["Zn", 0.8, 0.4881, 0.819], ["O", 0.3428, 0.048, 0.8305], ["O", 0.2147, 0.052, 0.5574], ["Zn", 0.3407, 0.9011, 0.8502], ["O", 0.0258, 0.2296, 0.8775], ["O", 0.4964, 0.4391, 0.6954], ["Zn", 0.7443, 0.002, 0.6197], ["O", 0.1956, 0.3656, 0.9195], ["Zn", 0.9997, 0.3226, 0.4599], ["Zn", 0.6722, 0.2522, 0.8598], ["Zn", 0.7111, 0.2246, 0.4854], ["Y", 0.8984, 0.5802, 0.5259], ["O", 0.707, 0.9941, 0.9454], ["Zn", 0.2038, 0.7178, 0.4977], ["Zn", 0.3397, 0.9559, 0.5604], ["O", 0.9518, 0.4963, 0.9204], ["O", 0.1336, 0.4033, 0.435], ["O", 0.3032, 0.6301, 0.8896], ["O", 0.1446, 0.1184, 0.4159], ["O", 0.9396, 0.9899, 0.5202], ["Zn", 0.7988, 0.9019, 0.7012], ["Zn", 0.3939, 0.144, 0.8737], ["O", 0.3452, 0.7739, 0.8171], ["O", 0.273, 0.8644, 0.8941], ["Zn", 0.5238, 0.3983, 0.8123], ["Zn", 0.4337, 0.1423, 0.5225], ["O", 0.5581, 0.0364, 0.4345], ["Zn", 0.8919, 0.5177, 0.6053], ["O", 0.415, 0.1965, 0.5715], ["O", 0.077, 0.5049, 0.7531], ["O", 0.1806, 0.7807, 0.4498], ["O", 0.2139, 0.4589, 0.6399], ["Zn", 0.9763, 0.6771, 0.8497], ["O", 0.0383, 0.5537, 0.5706], ["Zn", 0.3256, 0.8469, 0.6437], ["O", 0.4826, 0.5011, 0.918], ["O", 0.4093, 0.2561, 0.6501], ["O", 0.0697, 0.0541, 0.7015], ["O", 0.9869, 0.1624, 0.5677], ["O", 0.243, 0.2409, 0.7049], ["Zn", 0.5529, 0.3889, 0.4808], ["O", 0.5046, 0.1075, 0.7079], ["Zn", 0.2525, 0.3125, 0.6566], ["Zn", 0.2704, 0.301, 0.7906], ["O", 0.6225, 0.6257, 0.9884], ["Zn", 0.915, 0.1195, 0.6906], ["Zn", 0.0992, 0.2207, 0.7307], ["O", 0.9451, 0.4074, 0.8169], ["Zn", 0.1536, 0.6373, 0.7414], ["O", 0.1235, 0.1909, 0.7841], ["Zn", 0.0976, 0.42, 0.6056], ["Zn", 0.233, 0.6881, 0.848], ["Zn", 0.3355, 0.9912, 0.9249], ["Zn", 0.7045, 0.6824, 0.7628], ["Zn", 0.7041, 0.2222, 0.7876], ["Zn", 0.476, 0.1222, 0.8044], ["O", 0.3286, 0.275, 0.442], ["Zn", 0.0612, 0.0104, 0.5588], ["O", 0.8363, 0.6222, 0.4706], ["O", 0.7185, 0.312, 0.6787], ["O", 0.6918, 0.8111, 0.7265], ["O", 0.5646, 0.5044, 0.5169], ["O", 0.5421, 0.2277, 0.4911], ["O", 0.9787, 0.0042, 0.9112], ["Y", 0.9783, 0.234, 0.8232], ["O", 0.5064, 0.2331, 0.8457], ["Zn", 0.5938, 0.5424, 0.5671], ["Zn", 0.3926, 0.9876, 0.7198], ["O", 0.0895, 0.7516, 0.9632], ["Zn", 0.4645, 0.6071, 0.877], ["Zn", 0.5188, 0.6191, 0.484], ["O", 0.7973, 0.1291, 0.4511], ["Zn", 0.035, 0.3562, 0.9115], ["Zn", 0.5894, 0.7338, 0.6262], ["O", 0.4522, 0.7243, 0.6598], ["O", 0.7848, 0.0537, 0.7141], ["Zn", 0.2529, 0.2484, 0.9494], ["Zn", 0.0326, 0.2828, 0.5329], ["O", 0.2664, 0.6218, 0.5744], ["O", 0.4672, 0.8545, 0.7397], ["O", 0.9495, 0.2763, 0.9557], ["Zn", 0.554, 0.3763, 0.9394], ["Zn", 0.8455, 0.6122, 0.9055], ["Zn", 0.4349, 0.5394, 0.734], ["Y", 0.5962, 0.8611, 0.9145], ["Zn", 0.4549, 0.1674, 0.4493], ["O", 0.6482, 0.5982, 0.4199], ["Zn", 0.5053, 0.7221, 0.8168], ["Zn", 0.2398, 0.1973, 0.5808], ["O", 0.1026, 0.6553, 0.8208], ["O", 0.4837, 0.4851, 0.6072], ["O", 0.735, 0.9235, 0.8711], ["O", 0.986, 0.9545, 0.437], ["O", 0.3934, 0.8829, 0.42], ["Zn", 0.0989, 0.1107, 0.9047], ["Zn", 0.8887, 0.3646, 0.6751], ["O", 0.9895, 0.4299, 0.5029], ["Zn", 0.3875, 0.7289, 0.5616], ["O", 0.6945, 0.3594, 0.4514], ["O", 0.2658, 0.1333, 0.9092], ["Zn", 0.9866, 0.2015, 0.6181], ["Zn", 0.6028, 0.1174, 0.931], ["Zn", 0.8427, 0.1053, 0.5472], ["Zn", 0.6105, 0.9044, 0.7636], ["O", 0.6308, 0.2806, 0.7476], ["Y", 0.9882, 0.7665, 0.4488], ["Zn", 0.8209, 0.0364, 0.9059], ["O", 0.7131, 0.7025, 0.9137], ["Y", 0.6369, 0.8552, 0.5524], ["O", 0.313, 0.6329, 0.7545], ["Zn", 0.4725, 0.318, 0.6052], ["O", 0.8095, 0.2529, 0.5251], ["Zn", 0.0634, 0.6031, 0.937], ["O", 0.1908, 0.7356, 0.6386], ["Zn", 0.7109, 0.7526, 0.8537], ["Zn", 0.0814, 0.4916, 0.8066], ["Zn", 0.5665, 0.4946, 0.6521], ["O", 0.9054, 0.3933, 0.4211], ["O", 0.4931, 0.9804, 0.5334], ["Zn", 0.3336, 0.5319, 0.7985], ["O", 0.7727, 0.5067, 0.5678], ["O", 0.5647, 0.7724, 0.4904], ["O", 0.7758, 0.838, 0.4392], ["O", 0.3904, 0.8566, 0.5966], ["O", 0.6372, 0.2809, 0.5917], ["Zn", 0.0893, 0.5287, 0.4721], ["O", 0.6142, 0.0446, 0.7913], ["O", 0.6815, 0.37, 0.8235], ["O", 0.7105, 0.0306, 0.5653], ["O", 0.709, 0.4376, 0.9486], ["O", 0.2217, 0.5736, 0.9567], ["O", 0.3266, 0.9926, 0.6693], ["Zn", 0.7138, 0.0132, 0.8307], ["Zn", 0.9258, 0.5139, 0.7433], ["O", 0.2374, 0.5416, 0.4951], ["Y", 0.6789, 0.4469, 0.7224], ["O", 0.8517, 0.1206, 0.6381], ["O", 0.8937, 0.8551, 0.9771], ["Zn", 0.2939, 0.4873, 0.9154], ["Y", 0.4263, 0.2735, 0.72], ["Zn", 0.4581, 0.097, 0.655], ["O", 0.4556, 0.4992, 0.4476], ["O", 0.7334, 0.1986, 0.9045], ["O", 0.9583, 0.2674, 0.7102], ["Y", 0.3259, 0.5946, 0.6291], ["O", 0.3537, 0.3406, 0.9825], ["O", 0.6748, 0.6124, 0.6506], ["O", 0.9466, 0.3709, 0.6248], ["O", 0.098, 0.7626, 0.7161], ["Zn", 0.9364, 0.8327, 0.534], ["O", 0.8468, 0.5115, 0.6976], ["Zn", 0.3316, 0.7991, 0.765], ["Zn", 0.7437, 0.3482, 0.5596], ["O", 0.0295, 0.7175, 0.5062], ["O", 0.5375, 0.7566, 0.8689], ["Zn", 0.1218, 0.9179, 0.7215], ["Zn", 0.8802, 0.8038, 0.6157], ["Y", 0.2814, 0.7531, 0.9414], ["Zn", 0.2442, 0.0709, 0.786], ["O", 0.3434, 0.0773, 0.4816], ["O", 0.8204, 0.6273, 0.8484], ["O", 0.801, 0.157, 0.8227], ["Zn", 0.7213, 0.9907, 0.4382], ["O", 0.8891, 0.8105, 0.6714], ["O", 0.9445, 0.65, 0.6304], ["Zn", 0.7262, 0.7433, 0.4804], ["O", 0.0568, 0.1933, 0.4855], ["O", 0.227, 0.4259, 0.8177]]}, "definitions": "The barrier for holes is the channel's valence edge less the insulator's, and that for electrons is the insulator's conduction edge less the channel's. By our own rule, the glass's valence edge passes over one filled level for every 20 anions, which in oxides usually puts it 0.2 to 0.7 eV under the highest, and with nitrogen can put it further. Its conduction edge passes over up to as many empty levels that are spread over fewer than ten atoms.", "run_times": ["r²SCAN and HSE06 on the channel's crystal in our DFT code (8 atoms): 322 s on 16 vCPUs (Intel Xeon).", "melt, quench and vibrations of the glass with PET-MAD, 6 runs (131 atoms): 2,338 to 2,551 s each on 4 vCPUs (AMD EPYC).", "r²SCAN relaxation of the glass in our DFT code, 6 runs (131 atoms): 335 to 768 s each on 16 vCPUs (Intel Xeon).", "levels of the glass in our DFT code, once with HSE06 and twice with dielectric-dependent PBE0, 6 runs (131 atoms): 613 to 1,417 s each on 16 vCPUs (AMD EPYC, Intel Xeon).", "melt and quench of the insulator on the channel with PET-MAD, 10 runs (295 atoms): 610 to 1,778 s each on 16 vCPUs (AMD EPYC, Intel Xeon).", "r²SCAN relaxation of the stack in our DFT code, 10 runs (295 atoms): 332 to 806 s each on 16 vCPUs (AMD EPYC, Intel Xeon)."]}